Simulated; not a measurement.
{"formula": "Sc2Ag3Au", "space_group": "P4mm", "property": "relaxed structure and formation energy", "method": {"name": "r²SCAN", "program": "dft", "known_error": "On alloys and other crystals with few anions or none in our tests, it missed measured formation enthalpies by 0.05 eV per atom and volumes by 1.5% on average. Its competing phases and elements may have used any of our builds. Put on one zero, their energies agreed within 0.13 meV per atom in nine of ten, but about one magnetic run in fifty ended in another state."}, "notes": ["A learned potential took the relaxation's first steps, and DFT finished it. No distortion of lower symmetry was looked for, except any that an order of spins or orbitals brings, so the crystal may be unstable against one.", "The values with spin–orbit coupling rest on a further run, with no atom moved. All the others leave it out.", "The hull is built from a list of measured and predicted phases of these elements, in the same method. Most of those were relaxed by a learned potential and then loosely by DFT, which in a few left the potential's cell as it was.", "In our tests the cohesive energies of 22 transition metals missed by 0.4 eV per atom on average, and a compound carries its elements' errors in proportion.", "The states at the Fermi level are averaged over about 0.1 eV.", "A label such as Sc1 counts that element's sites, in the structure's order.", "The formation energy is relative to hcp Sc (ferromagnetic in r²SCAN, unlike the real metal; the moments lower that metal by about 40 meV per Sc atom), fcc Ag and fcc Au.", "Our list of phases has no other structure of this formula, so none was compared."], "values": {"formation_energy_eV_per_atom": -0.457, "energy_above_hull_meV_per_atom": 0, "cohesive_energy_eV_per_atom": 3.8, "band_gap_eV": 0.0, "states_at_fermi_level_per_eV_per_atom": 0.34, "unenhanced_sommerfeld_coefficient_mJ_per_K2_per_mol_of_atoms": 0.81, "density_g_per_cm3": 9.14, "volume_Å3_per_atom": 18.49, "magnetic_order": "none", "formation_energy_with_spin_orbit_eV_per_atom": -0.466, "band_gap_with_spin_orbit_eV": 0.0, "states_at_fermi_level_with_spin_orbit_per_eV_per_atom": 0.34, "dimensions_of_bonding": 3, "is_polar": true, "nearest_neighbours_Å": {"Sc–Au": 2.85, "Sc–Ag": 2.88, "Ag–Ag": 2.89}, "neighbours": {"Sc1": "4 Au at 2.85 Å, 6 Ag (1 at 2.91, 4 at 2.95 and 1 at 3.00 Å) and 4 Sc at 3.54 Å", "Sc2": "9 Ag (4 at 2.88, 4 at 2.92 and 1 at 2.95 Å), 1 Au at 2.98 Å and 4 Sc at 3.54 Å", "Ag1": "5 Sc (4 at 2.88 and 1 at 2.91 Å), 1 Ag at 2.94 Å and 4 Au at 2.94 Å", "Ag2": "5 Ag (4 at 2.89 and 1 at 2.94 Å) and 5 Sc (4 at 2.92 and 1 at 3.00 Å)", "Ag3": "4 Ag at 2.89 Å, 1 Au at 2.93 Å and 5 Sc at 2.95 Å", "Au": "5 Sc (4 at 2.85 and 1 at 2.98 Å) and 5 Ag (1 at 2.93 and 4 at 2.94 Å)"}, "shortest_distances_of_other_pairs_Å": {"Au–Au": 3.54}, "lowest_mixture_of_other_formulas": [{"formula": "ScAg2", "space_group": "I4/mmm", "share_of_atoms": 0.5, "formation_energy_eV_per_atom": -0.292, "structure_is_from": "the Materials Project"}, {"formula": "ScAgAu", "space_group": "I4mm", "share_of_atoms": 0.5, "formation_energy_eV_per_atom": -0.616, "structure_is_from": "OQMD"}], "energy_above_that_mixture_meV_per_atom": -3}, "structure": {"cell": {"a": 3.54, "c": 8.851}, "sites": [["Sc", "1a", 0, 0, 0], ["Sc", "1b", 0.5, 0.5, 0.4902], ["Ag", "1a", 0, 0, 0.3289], ["Ag", "1a", 0, 0, 0.6607], ["Ag", "1b", 0.5, 0.5, 0.823], ["Au", "1b", 0.5, 0.5, 0.1538]], "relaxed_in": "r²SCAN", "before_relaxation": {"source": "a calculated one from the Open Quantum Materials Database", "space_group": "P4mm", "cell": {"a": 3.545, "c": 8.915}, "sites": [["Sc", "1a", 0, 0, 0], ["Sc", "1b", 0.5, 0.5, 0.4921], ["Ag", "1a", 0, 0, 0.3303], ["Ag", "1a", 0, 0, 0.661], ["Ag", "1b", 0.5, 0.5, 0.8252], ["Au", "1b", 0.5, 0.5, 0.1552]]}}, "notes_on_the_results": {"notes": ["The relaxed crystal is itself among the listed phases, one from OQMD.", "No lower state came from starting with parallel spins."]}, "run_times": {"relaxation_and_ground_state": ["The learned potential PET-MAD, first guess at the structure, which DFT may not use (6 atoms): 12 s on 4 vCPUs (AMD EPYC).", "r²SCAN single point, 5 runs (6 atoms): from 8 s (294 k-points, light settings) to 14 s (768 k-points) on 4 vCPUs (AMD EPYC), summing to 59 s.", "r²SCAN relaxation (6 atoms, 384 k-points, 5 steps): 18 s on 4 vCPUs (AMD EPYC).", "r²SCAN relaxation (6 atoms, 768 k-points, 4 steps): 10 s on 16 vCPUs (AMD EPYC).", "r²SCAN single point with band energies (6 atoms, 384 k-points, bands at 205 k-points): 18 s on 4 vCPUs (AMD EPYC).", "r²SCAN single point with density of states (6 atoms, 216 k-points, 1,728-point k-mesh for the density of states): 17 s on 4 vCPUs (AMD EPYC).", "r²SCAN+SOC single point with density of states (6 atoms, 216 k-points, 1,728-point k-mesh for the density of states): 17 s on 16 vCPUs (AMD EPYC).", "Together these used 15 vCPU-minutes."]}}